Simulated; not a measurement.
{"formula": "HoCu2Si2", "space_group": "I4/mmm", "property": "plasma frequency and Fermi velocity", "method": {"name": "r²SCAN", "program": "Our DFT code and BoltzTraP2 26.3.1", "known_error": "In our tests on 28 metals, its plasma frequencies missed the measured ones by 13% in the median and were mostly too high, most of all in the magnets Fe and FeSn, at 1.7 and 2.6 times the measured."}, "notes": ["BoltzTraP2 interpolated the bands from 625 irreducible k-points. The sums over the Fermi surface are at 300 K, without spin–orbit coupling. The plasma frequency is Drude's, unscreened. All electrons are taken to have one mean free path λ, which isn't calculated. Correlations that make electrons heavier are left out.", "The remaining notes are on the crystal's structure and ground state.", "Ho is calculated as trivalent, with its 4f electrons held in the core, so their moment and levels are left out. Its PAW file is pslibrary's, regenerated with an added f projector that was set by agreement with VASP."], "values": {"plasma_frequency_eV": 5.01, "rms_fermi_velocity_1e5_m_per_s": 7.95, "resistivity_times_mean_free_path_1e-16_ohm_m2": 16.2, "lowest_plasma_frequency_eV": 4.9, "highest_plasma_frequency_eV": 5.07, "resistivity_times_mean_free_path_along_best_axis_1e-16_ohm_m2": 14.6, "resistivity_times_mean_free_path_along_worst_axis_1e-16_ohm_m2": 17.2}, "structure": {"cell": {"a": 3.94, "c": 9.904}, "sites": [["Ho", "2a", 0, 0, 0], ["Cu", "4d", 0, 0.5, 0.25], ["Si", "4e", 0, 0, 0.3821]], "relaxed_in": "r²SCAN", "starting_structure": "a calculated one from the Materials Project"}, "ground_state": {"method": "r²SCAN", "program": "our DFT code", "energy_above_hull_meV_per_atom": 0, "magnetic_order_without_4f_moments": "none"}, "notes_on_the_results": {"notes": ["The plasma frequency is 5.07 eV in the ab plane and 4.90 along c, with a root mean square of 5.01.", "The resistivity times λ is 17.2 × 10⁻¹⁶ Ω m² in the ab plane and 14.6 along c, with a harmonic mean of 16.2."]}, "run_times": {"this_property": ["Our DFT code, r²SCAN single point with band energies, 4 runs (5 atoms, 576 k-points): from 9 s (bands at 100 k-points) to 14 s (bands at 320 k-points) on 4 vCPUs (AMD EPYC), summing to 50 s.", "Our DFT code, r²SCAN single point with band energies (5 atoms, 576 k-points, bands at 625 k-points): 9 s on 16 vCPUs (AMD EPYC).", "BoltzTraP2, band interpolation and Boltzmann transport, 3 runs (5 atoms, 2 bands): from 6 s (100 irreducible k-points) to 8 s (625 irreducible k-points) on 4 vCPUs (Intel Xeon), summing to 21 s.", "Together these used 7.1 vCPU-minutes."]}}